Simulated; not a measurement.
{"formula": "Na2HgO2", "space_group": "I4/mmm", "property": "point defect", "of": {"defect": "O vacancy"}, "method": {"name": "DD-RSH-CAM supercell at one k-point, with the atoms held where r²SCAN left them after a search in PBEsol, and corrected for its size", "program": "VASP 6.6.1, with our DFT code for the band gap and the permittivities, and pydefect 0.10.1 for the correction", "known_error": "Seven anion vacancies' levels were 0.2 eV from measured ones on average."}, "notes": ["Charges from +2 to 0 were calculated, in a supercell of 60 atoms whose images lie 9.8 Å apart. There, at one mean-value k-point, away from Γ, VASP relaxed five defect structures with PBEsol, and then, with r²SCAN, the best at each charge that the defect held. A relaxation stops, often at its first step in the second functional, once it is predicted to gain under 4 meV more in the first or 8 meV in the second, and that gain is counted. One that runs out of steps may have up to 50 meV left. The size correction (after Kumagai and Oba) uses a static permittivity of 5.8 to 7.3 by axis.", "In our tests on nine oxides of Zn, Cd or main-group metals, DD-RSH-CAM's gap was always wider than the measured one, by 0.7 eV on average. So this gap may be too wide, and levels may lie nearer one edge or both than is given.", "The remaining notes are on the crystal's structure and ground state.", "The gap in r²SCAN is typically 20 to 30% too narrow, by our tests."], "caution": "Some of these results are doubtful; see the notes after them.", "values": {"host_band_gap_eV": 4.6, "stable_charges": [1, 0], "further_charges_may_be_stable": true, "transition_levels": [{"charges": "+1/0", "above_valence_band_eV": 2.74, "below_conduction_band_eV": 1.86}]}, "structure": {"cell": {"a": 3.388, "c": 13.296}, "sites": [["Na", "4e", 0, 0, 0.3229], ["Hg", "2a", 0, 0, 0], ["O", "4e", 0, 0, 0.1487]], "relaxed_in": "r²SCAN", "starting_structure": "a measured one from the Crystallography Open Database"}, "ground_state": {"method": "r²SCAN", "program": "our DFT code", "energy_above_hull_meV_per_atom": 0, "magnetic_order": "none"}, "notes_on_the_results": {"notes": ["VASP then ran DD-RSH-CAM on three of the defect's structures and on the perfect cell, with the atoms held. Those are the states that were stable in r²SCAN or might become so, and the hybrid hasn't tested any other charge. The valence-band top is the perfect cell's highest level, moved by r²SCAN's step from its k-point to the true top, and the gap of 4.6 eV is DD-RSH-CAM's by our DFT code. These values leave out spin–orbit coupling, which narrows the ground state's gap by 0.09 eV. DD-RSH-CAM's share of exact exchange falls from 100% at short range to 29% at long range, which is the inverse of the crystal's electronic permittivity, and is half way between at 0.4 Å.", "As the Fermi level rises through the gap, the defect's charge goes from +1 to 0. (+1/0) lies 2.74 eV above the valence-band top and 1.86 eV below the conduction-band bottom. No negative state was found to be stable in the gap.", "Counting from the valence-band top, the study from r²SCAN's energies, in HSE06's gap of 3.0 eV, has (+1/0) at 1.13 eV. That puts (+1/0) 1.83 eV below HSE06's conduction-band bottom.", "At a charge of +1, with one unpaired electron and 69% of the atoms' spin on one O, its nearest Hg (at first 1.98 Å away) moves about 0.1 Å inwards, and its nearest Na (at first 2.32 Å away) moves about 0.2 Å outwards. At a charge of 0, its nearest Hg (at first 1.98 Å away) moves about 0.25 Å inwards, and its nearest Na (at first 2.32 Å away) moves about 0.1 Å outwards.", "At a charge of +2, DD-RSH-CAM leaves a force of 1.3 eV/Å, net of any in the perfect cell, on an atom of a localised state that misses being stable by 0.23 eV, so that state might gain up to some tenths of an eV by relaxing.", "No run was made at a negative charge, since the search stops where PBEsol shows no level of the defect's own for more electrons, so such a state isn't ruled out.", "The remaining notes are on the crystal's structure and ground state.", "Learned potentials relaxed some other structures of this formula and put them higher, and DFT didn't calculate them, so one may still be lower."]}, "run_times": {"this_property": ["Our DFT code, r²SCAN DFPT permittivity and Born charges with their ground state (5 atoms, 243 k-points, further k-points of its own for the field's response): 14 s on 4 vCPUs (AMD EPYC).", "Our DFT code, RPA@r²SCAN dielectric matrix at one q-point with its ground state (5 atoms, 9 k-points, 685 empty bands, 150 eV screening cutoff): 7 s on 4 vCPUs (AMD EPYC).", "Our DFT code, DD-RSH-CAM single point (5 atoms, 147 k-points): 18 s on 16 vCPUs (AMD EPYC).", "Our DFT code, DD-RSH-CAM's screened stand-in single point with band energies, 2 runs (5 atoms, 147 k-points): 19 s (bands at 2 k-points) and 23 s (bands at 1 k-point) on 16 vCPUs.", "Our DFT code, r²SCAN single point (5 atoms, 147 k-points): 3 s on 4 vCPUs (AMD EPYC).", "Our DFT code, HSE06 single point with band energies, 2 runs (5 atoms, 147 k-points): 14 s (bands at 1 k-point) and 19 s (bands at 2 k-points) on 16 vCPUs (AMD EPYC).", "Our DFT code, r²SCAN single point with band energies (5 atoms, 243 k-points, bands at 4 k-points): 5 s on 4 vCPUs (AMD EPYC).", "Our DFT code, r²SCAN DFPT Γ-point phonons, permittivity and Born charges with their ground state (5 atoms, 243 k-points, further k-points of its own for the field's response): 24 s on 4 vCPUs (AMD EPYC).", "pydefect, finite-size charge corrections, 7 runs: 2 to 3 s each on 4 vCPUs (AMD EPYC), summing to 19 s.", "Its runs, timed or not, include those on the perfect crystal, and the semilocal search for the defect's structures."]}}